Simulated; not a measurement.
{"step": "SiCl(CH3)2* → Si(CH3)2* + Cl*", "face": "Cu(111)", "about": "Part of a network of reactions for the thermal atomic layer deposition of Cu on itself. The slab was cut from the crystal at rev-vdW-DF2's lattice (a = 3.608 Å), and is 6.2 Å thick, with its lowest 50% of atoms held. In rev-vdW-DF2's tests of this slab with Cl, CO and an adatom, a finer k-mesh than the energies' moved an energy of adsorption by up to 0.02 eV (1.4%), a wider cell (where the site was the same) by 0.03 eV (2.2%), and more held layers by 0.04 eV (3.0%), where the percentages are of those energies' mean size.", "method": "Plane-wave PAW DFT in our DFT code. rev-vdW-DF2 made the structures and vibrations, from starts that learned potentials proposed, and r²SCAN+rVV10, optB88-vdW and RPBE are single points on those structures. optB88-vdW is close kin to rev-vdW-DF2, so their agreement shows little, and RPBE has no dispersion, so it binds large fragments too weakly. A star marks what is adsorbed. Each fragment is alone in its cell on a clean face, where a film that grows is crowded and rough. Energies are electronic, with no zero-point energy unless they say so. The slab is Cu64, with its lowest 32 atoms held, in a cell of 0.90 nm² by 22.5 Å, with a dipole correction. Its k-mesh is 2×2 shifted for structures and 4×4 shifted for energies, which are extrapolated from a Gaussian smearing of 0.2 eV. Each energy had a search for lower electronic states. rev-vdW-DF2's also tested for a magnet, and the other methods have spin only where it found one. Wavenumbers are with the slab held still, so by the reduced mass the stretch of a bond to one of its atoms is too low, by up to about half where that atom is much the lighter. Reactants and products are each at their lowest found, and apart, from runs that aren't among those timed here. Atoms count as bonded within 1.22 times the sum of their covalent radii plus 0.1 Å, and hollows of different stacking aren't told apart.", "search": "The learned potential PET-MAD began 18 scans and 40 guesses with the bonds half made, and refined the lowest, which it also tried at 24 other places. Another learned potential climbed from 32 copies of the lowest tops. DFT tried 4 of the lowest paths, and a lower one may exist. Moves between sites and conformers are taken to be faster than the step. One calculator jumped between all these structures, which is the likely cause of any warning on its trajectory's energy.", "known_errors": ["Against 15 barriers of small molecules on Ru, Rh, Ir and NiAl, derived from measurements (three are those of functionals that match molecular beams, one of them RPBE), the mean absolute error was 0.41 eV (46% of the mean size) in rev-vdW-DF2, 0.50 (55%) in r²SCAN+rVV10, 0.35 (39%) in optB88-vdW and 0.16 (18%) in RPBE. On average rev-vdW-DF2 put the 7 from the gas 0.56 eV (77%) too low, the 5 splittings on the surface 0.29 eV (31%) too low and the 3 recombinations 0.28 eV (22%) too high. In rev-vdW-DF2, 29 differences between them of over 0.2 eV (0.87 on average) were 58% off, and 86% had the right sign. So rev-vdW-DF2 missed our pass mark (0.2 eV and 25%, with differences under 50% off and 85% right in sign). RPBE met it. Trends between faces are barely tested. No measured case had a halogen, a precursor or a large ligand, or was on Mo or a silicide.", "A random 162 steps were searched again on PET-MAD alone, about three times as hard and from another seed. In rev-vdW-DF2 its top was over 0.1 eV lower (about 14% of a typical barrier) in 24, and that much higher in 11. Only 10 of the lower ones were converged saddles that lead to the products, and those were at most 0.5 eV lower.", "As a test of the program alone, VASP made r²SCAN+rVV10 single points on the same structures for 1099 steps of smaller fragments without spin. Its barriers differed from our DFT code's by a mean 0.004 eV (0.6% of their mean size), and by at most 0.03."], "outcome": "The top is a saddle that was converged on DFT's forces, with a negative curvature along its mode. DFT relaxations from its two sides gave the structures before and after it. Those could stop at 0.05 eV/Å, so either may be a shelf and no true minimum.", "top_above_the_reactants_eV": {"rev-vdW-DF2": 0.28, "r²SCAN+rVV10": 0.2, "optB88-vdW": 0.31, "RPBE": 0.4, "range": "0.20 eV, 67% of their mean size (0.11 eV without RPBE)"}, "reaction_energy_eV": {"rev-vdW-DF2": 0.16, "r²SCAN+rVV10": 0.01, "optB88-vdW": 0.2, "RPBE": 0.23, "range": "0.22 eV, 147% of their mean size (0.19 eV without RPBE)", "signs": "too near zero to tell"}, "rates": {"about": "By transition-state theory, at kT/h over the highest in free energy of the top and the two sides, with no tunnelling, diffusion or count of equivalent paths. Where two fragments meet, a constant is per site, and is to be multiplied by both coverages. The adsorbate's atoms vibrate harmonically on a rigid slab, with imaginary modes and those under 50 cm⁻¹ raised to that, which understates the entropy of what is loosely bound.", "°C": [200, 300, 400], "forward": {"rev-vdW-DF2_zero_point_change_to_the_top_eV": -0.04, "rev-vdW-DF2_prefactor_over_the_top_at_300_°C_per_s": "1.5e+13", "log10_rate_constant_per_s": {"rev-vdW-DF2": [10.6, 11.1, 11.4], "r²SCAN+rVV10": [11.4, 11.7, 12.0], "optB88-vdW": [10.2, 10.8, 11.2], "RPBE": [9.2, 10.0, 10.5], "range": [2.2, 1.7, 1.5], "range_without_RPBE": [1.2, 0.9, 0.8]}}, "backward": {"rev-vdW-DF2_zero_point_change_to_the_top_eV": -0.01, "rev-vdW-DF2_prefactor_over_the_top_at_300_°C_per_s": "5.7e+12", "log10_rate_constant_per_s": {"rev-vdW-DF2": [11.5, 11.8, 11.9], "r²SCAN+rVV10": [10.7, 11.1, 11.4], "optB88-vdW": [11.6, 11.8, 12.0], "RPBE": [11.0, 11.3, 11.5], "range": [0.9, 0.7, 0.6], "range_without_RPBE": [0.9, 0.7, 0.6]}}}, "in_rev-vdW-DF2": {"apart": {"SiCl(CH3)2*": "Si to 2 Cu; Cl to 1 Cu", "Si(CH3)2*": "Si to 3 Cu", "Cl*": "Cl to 3 Cu"}, "along_the_path": {"before": {"eV_against_the_top_on_the_structures_mesh": -0.3, "parting_Si5–Cl10_Å": 2.19, "bonded": "Si to 3 Cu; Cl to 1 Cu"}, "top": {"eV_against_the_top_on_the_structures_mesh": 0.0, "parting_Si5–Cl10_Å": 2.94, "bonded": "Si to 3 Cu; Cl to 3 Cu"}, "after": {"eV_against_the_top_on_the_structures_mesh": -0.2, "parting_Si5–Cl10_Å": 4.52, "bonded": "Si to 3 Cu; Cl to 3 Cu"}}, "at_the_top": {"bonds_to_the_slab_Å": {"Si5–Cu(s)": [2.42, 2.43, 2.46], "Cl10–Cu(s)": [2.49, 2.5, 2.5]}, "own_bonds_Å": {"C1–Si5": 1.89, "Si5–C6": 1.89}, "bader_charge_e": -0.19, "bader_charges_e": {"C1": -0.71, "Si5": 1.61, "C6": -0.71, "Cl10": -0.53}, "work_function_eV": {"clean": 5.02, "with_it": 4.42}, "d_band_centre_of_the_bonded_atoms_when_clean_eV": -2.44, "largest_move_of_a_slab_atom_Å": 0.07, "wavenumbers_cm-1": "56i 9i 59 62 68 106 117 121 142 183 197 281 630 643 697 723 728 846 1210 1222 1372 1384 1385 1402 2926 2927 3000 3003 3027 3028", "structure_Å": "C1 0.00 0.00 3.15; H2 -0.93 0.44 3.54; H3 -0.26 -0.95 2.66; H4 0.68 -0.20 4.00; Si5 0.80 1.26 1.98; C6 1.53 2.55 3.15; H7 1.99 2.05 4.01; H8 0.70 3.18 3.52; H9 2.26 3.21 2.66; Cl10 3.33 -0.23 2.03; Cu(s) -0.49 0.52 0.02; Cu(s) 2.04 0.51 0.04; Cu(s) 0.77 2.70 0.02; Cu(s) 4.66 0.51 0.05; Cu(s) 3.35 -1.76 0.05"}}, "run_times": ["a search for a fragment's poses with the learned potential PET-MAD (74 atoms): 486 s on 16 vCPUs (AMD EPYC).", "a search for a step's saddles with the learned potential PET-MAD (74 atoms): 346 s on 16 vCPUs (AMD EPYC).", "rev-vdW-DF2 search for a saddle and its ends in our DFT code, with the learned potential PET-MAD choosing the steps, 2 runs (74 atoms): 329 to 945 s each on 16 vCPUs (AMD EPYC, Intel Xeon).", "rev-vdW-DF2 relaxation of a slab in our DFT code (64 atoms): 33 s on 16 vCPUs (AMD EPYC).", "rev-vdW-DF2 single point on a slab in our DFT code, with a search for lower electronic states, 3 runs (64 to 74 atoms): 61 to 671 s each on 16 vCPUs (AMD EPYC, Intel Xeon).", "r²SCAN+rVV10 single point on a slab in our DFT code, with a search for lower electronic states, 2 runs (64 to 74 atoms): 156 to 214 s each on 16 vCPUs (AMD EPYC, Intel Xeon).", "optB88-vdW single point on a slab in our DFT code, with a search for lower electronic states, 2 runs (64 to 74 atoms): 51 to 118 s each on 16 vCPUs (AMD EPYC, Intel Xeon).", "RPBE single point on a slab in our DFT code, with a search for lower electronic states, 2 runs (64 to 74 atoms): 42 to 104 s each on 16 vCPUs (AMD EPYC, Intel Xeon).", "searches for saddles and their ends with a learned potential, and not DFT (74 atoms): 12 s on one shared H100.", "rev-vdW-DF2 force constants of an adsorbate by finite differences in our DFT code, 2 runs (74 atoms): 407 to 717 s each on 16 vCPUs (AMD EPYC)."]}